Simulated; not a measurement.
{"formula": "Rb3U3SnSe8", "space_group": "R-3m", "property": "magnetic ground state among collinear orders", "method": {"name": "r²SCAN+rVV10", "program": "dft", "known_error": "On compounds of Ce, Yb and the actinides in our tests, it told rightly whether a magnet has a net moment or is an antiferromagnet in 29 of 41, and gave moments to 30 of 43 that have no magnetic order. Its competing phases and elements may have used any of our builds. Put on one zero, their energies agreed within 0.13 meV per atom in nine of ten, but about one magnetic run in fifty ended in another state."}, "notes": ["The moments are spins alone, and a site's is that within a sphere whose radius is about 0.4 of its atom's shortest bond.", "A label such as Se1 counts that element's sites, in the structure's order.", "The values with spin–orbit coupling rest on a further run, with no atom moved and the spins started along c. All the others leave it out. A small change in an actinide's spin doesn't show that the coupling matters little.", "The polarisation is averaged over about 0.1 eV.", "A partly filled 5f shell has several states in r²SCAN, and a calculation can end in one that is up to 0.1 eV per atom above the lowest, with another gap and another ranking of the magnetic orders.", "The moments on uranium are the spins alone, without the orbital moment, which opposes the spin and is usually as large or larger. The real moments on uranium, and their order, may be quite different, or they may vanish.", "r²SCAN+rVV10 can give a metal moments that are too large, or that the real one lacks, and can choose the wrong order."], "caution": "Some of these results are doubtful; see the notes after them.", "structure": {"cell": {"a": 8.525, "c": 23.581}, "sites": [["Rb", "9d", 0.5, 0, 0.5], ["U", "9e", 0.5, 0, 0], ["Sn", "3a", 0, 0, 0], ["Se", "6c", 0, 0, 0.267], ["Se", "18h", 0.1593, 0.8407, 0.6013]], "relaxed_in": "r²SCAN+rVV10", "starting_structure": "a calculated one from the Alexandria database"}, "values": {"magnetic_order": "ferromagnetic", "kind_of_order_is_decided_in_this_method": false, "net_moment_μB_per_formula_unit": 7.0, "magnetisation_T": 0.16, "site_moments_μB": {"U": 2.25, "Se1": -0.06, "Se2": -0.07}, "spin_polarisation_at_fermi_level_percent": 100, "whole_band_gap_of_the_insulating_spin_eV": 1.9, "with_spin_orbit": {"sizes_of_spin_moments_μB": {"U": 2.11}, "net_spin_moment_μB_per_formula_unit": 6.67}, "without_it_on_the_same_k_points": {"sizes_of_spin_moments_μB": {"U": 2.25}, "net_spin_moment_μB_per_formula_unit": 7.0}, "list_of_orders": [{"order": "spins opposed in none of the U–U pairs at 4.26 Å and all at 8.24 Å", "energy_meV_per_magnetic_atom": 0.0}, {"order": "parallel spins", "energy_meV_per_magnetic_atom": 0}, {"order": "spins opposed in 1/3 of the U–U pairs at 4.26 Å and 1/3 at 8.24 Å", "energy_meV_per_magnetic_atom": 47}, {"order": "spins opposed in 1/3 of the U–U pairs at 4.26 Å and 5/6 at 8.24 Å", "energy_meV_per_magnetic_atom": 47}]}, "ground_state": {"method": "r²SCAN+rVV10", "program": "dft", "energy_above_hull_meV_per_atom": 5}, "notes_on_the_results": {"notes": ["By their coarse meshes of k-points, the list's energies can be several meV off.", "The magnetic order is undecided, since the lowest states are too close to rank with confidence. One of them has opposed spins and no net moment, and the values are for another.", "This is the lowest state found from seven collinear starts. The list's distances and energies, per U, are from rougher runs with fewer k-points, on the structure relaxed from parallel spins. With the full k-points, and relaxed only where that promised a gain, the best other state lies within 0.1 meV per U of it. The list leaves out further states, from +55 up.", "It is a half-metal, with its gap in the minority spin. r²SCAN puts the filled 5f levels of uranium too high and the empty ones too low, which can close a gap, and then makes its magnetic order and spin polarisation unreliable."]}}